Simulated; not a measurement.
{"formula": "SrPd3Ga9", "space_group": "C2/m", "property": "plasma frequency and Fermi velocity", "method": {"name": "r²SCAN", "program": "The DFT code and BoltzTraP2 26.3.1", "known_error": "In our tests on 28 metals, its plasma frequencies missed the measured ones by 13% in the median and were mostly too high, most of all in the magnets Fe and FeSn, at 1.7 and 2.6 times the measured."}, "notes": ["BoltzTraP2 interpolated the bands from 15858 irreducible k-points. The sums over the Fermi surface are at 300 K, without spin–orbit coupling. The plasma frequency is Drude's, unscreened. All electrons are taken to have one mean free path λ, which isn't calculated. Correlations that make electrons heavier are left out."], "structure": {"cell": {"a": 5.475, "b": 12.702, "c": 6.896, "beta": 111.93}, "sites": [["Sr", "2a", 0, 0, 0], ["Pd", "2d", 0, 0.5, 0.5], ["Pd", "4e", 0.25, 0.25, 0], ["Ga", "2c", 0, 0, 0.5], ["Ga", "8j", 0.1025, 0.3899, 0.2148], ["Ga", "8j", 0.1797, 0.1797, 0.3479]], "relaxed_in": "r²SCAN", "starting_structure": "a calculated one from the Alexandria database"}, "values": {"plasma_frequency_eV": 4.39, "rms_fermi_velocity_1e5_m_per_s": 6.77, "resistivity_times_mean_free_path_1e-16_ohm_m2": 18.6, "lowest_plasma_frequency_eV": 4.14, "highest_plasma_frequency_eV": 4.53, "resistivity_times_mean_free_path_along_best_axis_1e-16_ohm_m2": 17.8, "resistivity_times_mean_free_path_along_worst_axis_1e-16_ohm_m2": 20.4}, "ground_state": {"method": "r²SCAN", "program": "dft", "energy_above_hull_meV_per_atom": 111, "magnetic_order": "none"}, "notes_on_the_results": {"notes": ["The plasma frequency is 4.53 eV at 9° from c, 4.49 along b and 4.14 at 9° from the normal to the bc plane, with a root mean square of 4.39. On their own k-mesh, these sums have 0.28 states per eV and atom at the Fermi level.", "The resistivity times λ is 20.4 × 10⁻¹⁶ Ω m² at 3° from the normal to the bc plane and 17.8 across that direction, with a harmonic mean of 18.6."]}, "run_times": {"this_property": ["r²SCAN single point with band energies, 25 runs (13 atoms, 240 k-points): from 22 s (bands at 320 k-points) to 2.8 min (bands at 1,441 k-points) on 16 vCPUs, summing to 27 min.", "BoltzTraP2, band interpolation and Boltzmann transport, 4 runs (13 atoms, 6 bands): from 5 s (114 irreducible k-points) to 22 s (2,050 irreducible k-points) on 4 vCPUs (Intel Xeon), summing to 42 s.", "BoltzTraP2, band interpolation and Boltzmann transport, 2 runs (13 atoms, 6 bands): 84 s (5,905 irreducible k-points) and 13 min (15,858 irreducible k-points) on 32 vCPUs.", "Together these used 15 vCPU-hours."]}}